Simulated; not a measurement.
{"formula": "Rb2IrBr5Cl", "space_group": "I4mm", "property": "magnetic ordering temperature, exchange couplings and magnons", "method": {"name": "r²SCAN linear response, with a classical Monte Carlo", "program": "The DFT code and UppASD 6.0.2"}, "notes": ["These values belong to the calculated collinear order, which may well not be the real one, and another order would have others.", "The spins are turned slightly, with all the electrons free to relax, and the energy is mapped on E = −Σ J e·e over pairs of unit vectors, so a positive J favours parallel spins.", "The Curie–Weiss temperature is much rougher than an ordering temperature, and can have the wrong sign where couplings compete.", "A coupling's neighbours are the number of such pairs that an atom of its first site has, on average.", "The values leave out spin–orbit coupling.", "The remaining notes are on the crystal's structure and ground state.", "Without a U, r²SCAN+rVV10 can turn an insulating oxide or halide with moments into a metal.", "The magnetic orders were compared without spin–orbit coupling, which is strong on Ir, and can change which is lowest.", "r²SCAN+rVV10 can give a metal moments that are too large, or that the real one lacks, and can choose the wrong order."], "caution": "Some of these results are doubtful; see the notes after them.", "values": {"curie_temperature_K": 136, "mean_field_temperature_K": 178, "curie_weiss_temperature_K": 178, "model_keeps_the_order": true, "magnon_bandwidth_meV": 127, "mean_spins_with_what_they_induce_μB": {"Ir": 1.0}, "chief_couplings": [{"pair": "Ir–Ir", "distance_Å": 7.22, "neighbours": 12, "J_meV": 4.02}, {"pair": "Ir–Ir", "distance_Å": 10.21, "neighbours": 6, "J_meV": 0.77}, {"pair": "Ir–Ir", "distance_Å": 12.51, "neighbours": 24, "J_meV": -0.3}]}, "structure": {"cell": {"a": 7.221, "c": 10.21}, "sites": [["Rb", "4b", 0, 0.5, 0], ["Ir", "2a", 0, 0, 0.2501], ["Br", "2a", 0, 0, 0.0085], ["Br", "8c", 0.2426, 0.2426, 0.2501], ["Cl", "2a", 0, 0, 0.48]], "relaxed_in": "r²SCAN+rVV10", "starting_structure": "a calculated one from the Alexandria database"}, "ground_state": {"method": "r²SCAN+rVV10", "program": "dft", "energy_above_hull_meV_per_atom": 3, "magnetic_order": "ferromagnetic"}, "notes_on_the_results": {"notes": ["An oxide or a halide without a gap is often a false metal, whose couplings can be far from the real crystal's.", "In this calculation it is a metal.", "All of one atom's couplings add up to: Ir +45.9 meV. The model fades them out between 12 and 24 Å, and each sum is of the faded ones, though the chief couplings are given whole.", "In the model this order is stable against every small turn, so no spiral, canting or other order lies lower.", "Moments this small change their size as they turn, which the model leaves out, so the temperatures may be wrong by a factor of two or more.", "The magnons are from linear spin-wave theory without anisotropy, and the stiffness D of ħω = Dq² is 635 meV Å². That is an exchange stiffness A of 0.96 pJ/m. But the long waves depend too much on distant couplings for that to be given as a value. The higher magnons would be broadened by the electrons' spin flips. The model holds these small moments at a fixed size, so its magnons may be far off.", "The response is on a k-mesh of 343 points, with a smearing of 0.1 eV.", "A metal's distant couplings converge slowly. In our test on 142 metals of up to 16 atoms, by the force theorem, a k-mesh 1.5 times as fine, with the couplings faded out by 36 Å, changed the mean-field temperature by a median 1%. It changed those stiffnesses and magnon speeds that we would give as values by a median 3%, and one in ten by over 14%, and it reversed the order's stability against small turns in 9 of the metals.", "The remaining notes are on the crystal's structure and ground state.", "The gap with spin–orbit coupling isn't given, since it didn't pass our checks.", "The Ir ions lie on a symmetry axis and, by a rough count from the net moment, may have their d level partly filled. Uniform strains that split it led to no clearly lower state, but no run started from a Jahn–Teller distortion that alternates from ion to ion. So r²SCAN+rVV10 could have missed a gap that needs such a distortion, or an order of the orbitals or charges."]}, "run_times": {"this_property": ["r²SCAN single point (9 atoms, 75 k-points, spin-polarised, light settings): 23 s on 4 vCPUs (Intel Xeon).", "r²SCAN single point with exchange couplings (9 atoms, 7×7×7 k-mesh, spin-polarised): 4.3 min on 8 vCPUs (Intel Xeon).", "UppASD, classical Heisenberg Monte Carlo temperature scan with the model's ground state and spin waves (1 spin and 112 couplings per cell, supercells of some thousands of spins): 2.3 min on 2 vCPUs (AMD EPYC).", "Together these used 40 vCPU-minutes."]}}